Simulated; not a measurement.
{"formula": "C11H10Cl2N2", "space_group": "Cc", "property": "orbital make-up of the electronic states", "method": {"name": "r²SCAN+rVV10, with Löwdin's projections of the states", "program": "our DFT code", "known_error": "In our tests on 61 crystals, our DFT code and VASP agreed within 0.05 eV on a centre and 1 point on a share nine times in ten, but another choice of orbitals often changes a share by 10 to 60% of itself, and typically moves a centre by 0.1 eV, or by 0.3 for an early metal's d and 0.7 for a metal's p."}, "notes": ["Our DFT code projects the states on free atoms' orbitals, made orthogonal by Löwdin's method, and our own script averages over energy, so counts and shares are approximate.", "A shell's centre is the mean energy of the middle 80% of its filled states, over all its element's atoms, and its marks are the means around their 10% and 90% points. Its count includes its share of the bonds, so a formally empty shell has one too.", "Energies are from the valence-band top, and states are counted down to −12 eV. A shell may have gaps between its marks, so its centre is a mean and needn't be a level. Weight in a distant band can pull a mark far out, and the centre too.", "The shares of the highest filled and the lowest empty state are means over any states that are degenerate with them. Those within 0.3 eV can differ, since a flatter band nearby can outweigh that state.", "The rest of the states lies in shells that aren't named, such as most elements' outer s, or in no orbital, as between the atoms.", "The remaining notes are on the crystal's structure and ground state.", "In a crystal of molecules, the gap in r²SCAN+rVV10 was typically 35 to 45% narrower than by G₀W₀ in our tests."], "caution": "Some of these results are doubtful; see the notes after them.", "structure": {"cell": {"a": 4.568, "b": 17.454, "c": 13.205, "beta": 100.6}, "sites": [["C", "4a", 0, 0.0024, 0], ["C", "4a", 0.0147, 0.0206, 0.8959], ["C", "4a", 0.0791, 0.3638, 0.1388], ["C", "4a", 0.1492, 0.4037, 0.9323], ["C", "4a", 0.1814, 0.0434, 0.0798], ["C", "4a", 0.1913, 0.2831, 0.1275], ["C", "4a", 0.1792, 0.4277, 0.834], ["C", "4a", 0.2058, 0.0797, 0.8756], ["C", "4a", 0.3034, 0.4418, 0.0187], ["C", "4a", 0.3682, 0.1005, 0.0585], ["C", "4a", 0.3749, 0.1186, 0.9556], ["H", "4a", 0.0209, 0.2414, 0.1363], ["H", "4a", -0.0031, 0.3573, 0.9386], ["H", "4a", 0.0486, 0.3723, 0.2179], ["H", "4a", 0.0487, 0.3982, 0.7687], ["H", "4a", 0.1772, 0.0298, 0.1597], ["H", "4a", 0.2101, 0.0941, 0.7963], ["H", "4a", 0.2642, 0.274, 0.0544], ["H", "4a", 0.3342, 0.4627, 0.1741], ["H", "4a", 0.3586, 0.1314, 0.5892], ["H", "4a", 0.5103, 0.1317, 0.1192], ["N", "4a", 0.2779, 0.4233, 0.1163], ["N", "4a", 0.3517, 0.4841, 0.8129], ["Cl", "4a", 0.103, 0.3068, 0.4297], ["Cl", "4a", 0.51, 0.2618, 0.2263]], "relaxed_in": "r²SCAN+rVV10", "starting_structure": "a measured one from the Crystallography Open Database"}, "values": {"filled_shells": {"C 2p": {"electrons_per_atom": 2.8, "centre_eV": -5.4, "lower_mark_eV": -9.7, "upper_mark_eV": -1.4}, "H 1s": {"electrons_per_atom": 0.7, "centre_eV": -6.27, "lower_mark_eV": -10.5, "upper_mark_eV": -3.3}, "N 2p": {"electrons_per_atom": 3.7, "centre_eV": -4.59, "lower_mark_eV": -10.1, "upper_mark_eV": -0.5}, "Cl 3p": {"electrons_per_atom": 5.1, "centre_eV": -3.34, "lower_mark_eV": -6.5, "upper_mark_eV": -1.9}}, "shares_within_0.3_eV_of_the_valence_band_top_percent": {"C 2p": 49, "N 2p": 46, "H 1s": 2, "Cl 3p": 1, "the rest": 2}, "shares_within_0.3_eV_of_the_conduction_band_bottom_percent": {"C 2p": 78, "N 2p": 14, "Cl 3p": 1, "H 1s": 1, "the rest": 5}, "shares_of_the_highest_filled_state_percent": {"C 2p": 51, "N 2p": 45, "H 1s": 2, "Cl 3p": 1, "the rest": 2}, "shares_of_the_lowest_empty_state_percent": {"C 2p": 77, "N 2p": 16, "Cl 3p": 1, "H 1s": 1, "the rest": 6}}, "ground_state": {"method": "r²SCAN+rVV10", "program": "our DFT code", "energy_above_hull_meV_per_atom": 280, "magnetic_order": "none"}, "notes_on_the_results": {"notes": ["What a shell has below the lowest energy that is counted, as in the 2s bands of N, O and F, is left out, so its count can be short. That limit may run through a band here, so the marks and centres of H 1s and N 2p may depend on it."]}, "run_times": {"this_property": ["Our DFT code, r²SCAN+rVV10 single point with density of states (50 atoms, 108 k-points, 845-point k-mesh for the density of states): 4.8 min on 16 vCPUs (AMD EPYC)."]}}